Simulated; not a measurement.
{"formula": "Nd2V2O4(SeO3)4·H2O", "space_group": "C2/c", "property": "band gap", "method": {"name": "HSE06, without phonons or spin–orbit coupling", "program": "our DFT code", "known_error": "In our tests on 25 oxides of early transition metals to which it gave 2 to 4 eV, HSE06 missed the measured gap, mostly an edge of absorption, by 0.4 eV on average, and was usually too wide."}, "notes": ["Real 4f levels can lie within the gap, and absorb light below it.", "The remaining notes are on the crystal's structure and ground state.", "Nd is calculated as trivalent, with its 4f electrons held in the core, so their moment and levels are left out. Its PAW file is pslibrary's, regenerated with an added f projector that was set by agreement with VASP."], "values": {"band_gap_eV": 3.4, "gap_type": "direct", "valence_top_at": "Γ", "conduction_bottom_at": "Γ", "least_direct_gap_eV": 3.4}, "structure": {"cell": {"a": 24.962, "b": 6.961, "c": 8.295, "beta": 91.79}, "sites": [["Nd", "8f", 0.2191, 0.0733, 0.2973], ["V", "8f", 0.0502, 0.2792, 0.1948], ["H", "8f", 0.018, 0.1573, 0.8288], ["Se", "8f", 0.1031, 0.0867, 0.5216], ["Se", "8f", 0.1751, 0.4322, 0.9453], ["O", "4e", 0, 0.9248, 0.25], ["O", "8f", 0.0168, 0.2876, 0.3884], ["O", "8f", 0.0753, 0.4862, 0.1734], ["O", "8f", 0.0767, 0.1429, 0.0113], ["O", "8f", 0.1082, 0.1318, 0.3169], ["O", "8f", 0.1685, 0.0349, 0.548], ["O", "8f", 0.1975, 0.3494, 0.1264], ["O", "8f", 0.1974, 0.2711, 0.8083], ["O", "8f", 0.2267, 0.4023, 0.4285]], "relaxed_in": "r²SCAN", "starting_structure": "a measured one from the Crystallography Open Database"}, "ground_state": {"method": "r²SCAN", "program": "our DFT code", "energy_above_hull_meV_per_atom": 0, "band_gap_eV": 2.25, "magnetic_order_without_4f_moments": "none"}, "run_times": {"this_property": ["Our DFT code, HSE06 single point with band energies (54 atoms, 15 k-points, bands at 5 k-points): 8.2 min on 32 vCPUs (AMD EPYC)."]}}